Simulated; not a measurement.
{"material": "ZrIr₃ on AlGaSb₂(001)", "family": "metallic compounds on III–V and II–VI semiconductors", "design": {"semiconductor": "AlGaSb2", "face": "(001)", "contact": "ZrIr3"}, "name": "ZrIr₃ on AlGaSb₂(001)", "semiconductor": "AlGaSb2", "semiconductor_face": "(001)", "contact": "ZrIr3", "contact_structure": "relaxed from COD 1523584", "contact_space_group": "Pm-3m", "spin": "none, so any magnetic order is left out", "terminating_element": null, "segregated_element": null, "method": "Periodic cells of alternating semiconductor and contact, each with two interfaces and its own orientation of the contact, which takes the strain. The learned potential PET-MAD chose each cell's endings and arrangement. Our DFT code then relaxed all but the semiconductor's middle in r²SCAN (PAW, 480 eV). A barrier joins r²SCAN's Fermi level to the bulk's HSE06 band edges through the electrostatic potential in that middle, with spin–orbit coupling in the valence edge. It and the interface energy are means of the cell's two interfaces. The interface energy is against the bulk semiconductor and the strained contact, whose strain energy is the learned potential's, at the chemical potentials given, which are in the middle of any range that is left free, and against the pure element for any added atoms. That with no reservoir has each cell at the potentials that favour it least, of those that the two crystals allow with the difference between the two mixed elements held as given. A relaxation has settled once its forces are under 0.12 eV/Å and the next step promises under 0.03 eV, or once they are under 0.35 eV/Å and two steps have gained under 0.03 eV.", "check_against_measurements": {"summary": "This method failed its comparison with measurements on such contacts. Against 47 published barriers of cleanly laid contacts on III–V crystals, nearly all pure metals and two on an antimony-covered face, it was 0.30 eV off (root mean square), and 0.19 eV too low on average. The difference between two contacts on one crystal was 0.22 eV off, which is worse than the 0.17 eV of predicting none, though the difference between two semiconductors under one metal did beat that. These compounds, the ordered alloys and interface energies are unchecked. So these values are this method's, and aren't known to be a real contact's.", "properties": {}}, "notes": ["with one cell, the barrier is that of the arrangement found, and another search could give a different one", "every interface is clean and at 0 K; the search lets the outer 3 to 4 Å of each crystal mix, which for a reactive metal can take up most or all of the contact, as that may be only 11 Å thick", "the search is short and can miss the lowest arrangement, and the barriers have no image lowering or band bending", "the k-mesh is shifted to leave out the zone's centre, so states at a band's very edge aren't sampled; a negative barrier means that the Fermi level lies in the band, and its size is rough", "VASP supplied the band edges' small steps from the k-mesh to the true extrema, and the spin–orbit shift", "the two mixed elements' chemical potentials differ as the energies of formation of AlSb and GaSb do, or as nearly as the contact allows", "AlGaSb₂ is an ordered crystal, which stands for the alloy with equal parts", "a parent compound's calculated gap is 0.2 to 0.4 eV too narrow, so this crystal's is probably narrower than the real alloy's"], "caution": "Some of these results are doubtful; see the notes after them.", "electron_barrier_eV": 0.41, "hole_barrier_eV": 0.44, "hse06_band_gap_eV": 0.85, "interface_energy_J_per_m2": 0.72, "interface_energy_with_no_reservoir_J_per_m2": 0.87, "values_are": "means over the cells", "cells_without_a_result": 0, "barrier_standard_error_eV": 0.14, "barrier_standard_error_is": "from the difference between a cell's two interfaces", "chemical_potentials_against_the_elements_eV": {"Al": -0.3, "Ga": -0.23, "Sb": -0.23, "Zr": -1.61, "Ir": -0.54}, "cells": [{"contact_face": "(100)", "contact_strains_percent": [-1.4, -1.4], "area_angstrom2": 76.0, "formula": "Al20Ga16Ir59Sb32Zr20", "electron_barrier_eV": 0.41, "hole_barrier_eV": 0.44, "interface_energy_J_per_m2": 0.72, "rough_electron_barriers_at_the_semiconductors_upper_and_lower_faces_from_the_field_in_its_middle_eV": [0.55, 0.27], "depth_of_the_deepest_atom_whose_bonding_differs_from_the_bulks_angstrom": 4.7, "k_mesh": [4, 4, 1], "largest_force_eV_per_angstrom": 0.083, "relaxation_settled": true, "thickest_mixed_layer_angstrom": 0.5, "contact_atoms": 79, "contact_atoms_over_3.6_angstrom_from_the_semiconductors": 50, "structure_from_the_learned_potential": {"lattice_angstrom": [[8.716, 0.0, 0.0], [0.0, 8.716, 0.0], [1.091, -2.905, 40.776]], "species": ["Ir", "Ir", "Zr", "Zr", "Ir", "Ir", "Zr", "Zr", "Zr", "Ir", "Ir", "Ir", "Ir", "Ir", "Al", "Ir", "Al", "Al", "Al", "Ir", "Ir", "Al", "Sb", "Sb", "Sb", "Sb", "Ga", "Ga", "Ga", "Ga", "Sb", "Sb", "Sb", "Sb", "Al", "Al", "Al", "Al", "Sb", "Sb", "Sb", "Sb", "Ga", "Ga", "Ga", "Ga", "Sb", "Sb", "Sb", "Sb", "Al", "Al", "Al", "Al", "Sb", "Sb", "Sb", "Sb", "Ga", "Ga", "Ga", "Ga", "Sb", "Sb", "Sb", "Sb", "Al", "Al", "Al", "Al", "Sb", "Sb", "Sb", "Sb", "Ga", "Ga", "Ga", "Ga", "Sb", "Sb", "Sb", "Ir", "Sb", "Al", "Ir", "Al", "Al", "Zr", "Ir", "Ir", "Ir", "Ir", "Zr", "Ir", "Zr", "Zr", "Zr", "Ir", "Ir", "Ir", "Ir", "Ir", "Ir", "Ir", "Ir", "Ir", "Ir", "Zr", "Zr", "Zr", "Zr", "Zr", "Ir", "Ir", "Ir", "Ir", "Ir", "Ir", "Ir", "Ir", "Ir", "Ir", "Ir", "Ir", "Ir", "Ir", "Ir", "Zr", "Zr", "Zr", "Zr", "Zr", "Ir", "Ir", "Ir", "Ir", "Ir", "Ir", "Ir", "Ir", "Ir", "Ir", "Ir", "Ir", "Ir", "Ir", "Ir"], "cartesian_positions_angstrom": [[2.226, 5.952, -13.784], [7.421, 4.156, -13.735], [6.51, 1.634, -13.767], [3.097, 8.62, -13.732], [5.674, 7.695, -13.616], [3.875, 2.507, -13.63], [1.302, 3.319, -13.671], [4.885, 5.122, -13.655], [8.234, 6.748, -13.625], [0.447, 0.632, -13.492], [4.84, 0.629, -11.721], [5.62, 3.245, -11.696], [3.613, 6.679, -11.607], [8.298, 2.577, -11.651], [1.331, 7.862, -11.616], [1.05, 5.362, -11.53], [3.194, 4.098, -11.512], [7.398, 0.331, -11.431], [7.362, 4.843, -11.278], [2.215, 1.704, -11.202], [6.29, 6.966, -11.012], [3.239, 8.549, -9.997], [4.379, 2.337, -9.532], [8.493, 6.622, -9.418], [0.384, 2.173, -9.268], [4.637, 6.398, -9.12], [0.004, 0.032, -7.723], [0.023, 4.407, -7.778], [4.374, 0.05, -7.666], [4.338, 4.26, -7.615], [6.537, 8.716, -6.152], [6.537, 4.358, -6.152], [2.179, 0.0, -6.152], [2.179, 4.358, -6.152], [6.537, 6.537, -4.608], [6.537, 2.179, -4.608], [2.179, 6.537, -4.608], [2.179, 2.179, -4.608], [8.716, 6.537, -3.064], [0.0, 2.179, -3.064], [4.358, 6.537, -3.064], [4.358, 2.179, -3.064], [0.0, 0.0, -1.532], [0.0, 4.358, -1.532], [4.358, 0.0, -1.532], [4.358, 4.358, -1.532], [6.537, 8.716, 0.0], [6.537, 4.358, 0.0], [2.179, 0.0, 0.0], [2.179, 4.358, 0.0], [6.537, 6.537, 1.544], [6.537, 2.179, 1.544], [2.179, 6.537, 1.544], [2.179, 2.179, 1.544], [8.716, 6.537, 3.088], [0.0, 2.179, 3.088], [4.358, 6.537, 3.088], [4.358, 2.179, 3.088], [0.0, 0.0, 4.62], [0.0, 4.358, 4.62], [4.358, 0.0, 4.62], [4.358, 4.358, 4.62], [6.537, 8.716, 6.152], [6.537, 4.358, 6.152], [2.179, 0.0, 6.152], [2.179, 4.358, 6.152], [6.456, 6.521, 7.673], [6.532, 2.203, 7.73], [2.215, 6.536, 7.676], [2.194, 2.176, 7.69], [8.689, 6.394, 9.096], [4.338, 2.297, 9.281], [0.031, 2.181, 9.272], [4.337, 6.474, 9.301], [0.112, 8.543, 10.592], [4.398, 0.054, 10.745], [0.467, 4.376, 10.872], [3.948, 4.356, 11.111], [6.418, 3.999, 12.481], [6.236, 7.615, 12.595], [2.651, 7.185, 12.598], [2.098, 4.63, 12.805], [1.781, 2.037, 12.824], [7.435, 1.51, 12.938], [0.301, 8.344, 13.003], [8.62, 5.826, 13.114], [4.406, 1.19, 13.154], [4.153, 5.586, 14.984], [5.017, 8.302, 15.025], [6.835, 4.852, 15.027], [3.262, 2.958, 15.02], [1.499, 6.491, 15.056], [0.656, 3.866, 15.164], [8.508, 1.321, 15.183], [2.365, 0.335, 15.195], [5.927, 2.285, 15.225], [7.611, 7.464, 15.267], [2.428, 4.782, 17.034], [3.313, 7.356, 17.047], [5.001, 3.948, 17.065], [4.151, 1.292, 17.081], [5.87, 6.504, 17.088], [8.52, 5.65, 17.113], [1.556, 2.166, 17.112], [6.752, 0.45, 17.117], [0.684, 8.249, 17.132], [7.638, 3.066, 17.139], [5.885, 2.178, 19.128], [2.422, 0.421, 19.119], [7.631, 7.395, 19.121], [4.148, 5.658, 19.126], [0.678, 3.919, 19.125], [8.513, 1.298, 19.094], [5.02, 8.264, 19.09], [1.55, 6.517, 19.093], [6.762, 4.788, 19.101], [3.285, 3.044, 19.088], [7.643, 3.044, 21.106], [4.152, 1.299, 21.104], [0.668, 8.269, 21.097], [5.894, 6.531, 21.111], [2.412, 4.784, 21.106], [6.766, 0.426, 21.102], [3.281, 7.396, 21.108], [8.517, 5.657, 21.1], [5.026, 3.919, 21.108], [1.542, 2.17, 21.102], [5.893, 2.177, 23.091], [2.412, 0.436, 23.094], [7.644, 7.401, 23.102], [4.142, 5.655, 23.109], [0.671, 3.915, 23.103], [8.505, 1.292, 23.106], [5.019, 8.273, 23.113], [1.533, 6.52, 23.12], [6.782, 4.797, 23.106], [3.286, 3.048, 23.115], [7.646, 3.051, 25.116], [4.161, 1.312, 25.121], [0.687, 8.251, 25.091], [5.883, 6.536, 25.086], [2.393, 4.774, 25.147], [6.749, 0.443, 25.108], [3.262, 7.409, 25.11], [8.529, 5.635, 25.165], [5.064, 3.928, 25.092], [1.522, 2.16, 25.109]]}, "structure_relaxed_in_r2scan": {"lattice_angstrom": [[8.716, 0.0, 0.0], [0.0, 8.716, 0.0], [1.075, -2.909, 40.789]], "species": ["Ir", "Ir", "Zr", "Zr", "Ir", "Ir", "Zr", "Zr", "Zr", "Ir", "Ir", "Ir", "Ir", "Ir", "Al", "Ir", "Al", "Al", "Al", "Ir", "Ir", "Al", "Sb", "Sb", "Sb", "Sb", "Ga", "Ga", "Ga", "Ga", "Sb", "Sb", "Sb", "Sb", "Al", "Al", "Al", "Al", "Sb", "Sb", "Sb", "Sb", "Ga", "Ga", "Ga", "Ga", "Sb", "Sb", "Sb", "Sb", "Al", "Al", "Al", "Al", "Sb", "Sb", "Sb", "Sb", "Ga", "Ga", "Ga", "Ga", "Sb", "Sb", "Sb", "Sb", "Al", "Al", "Al", "Al", "Sb", "Sb", "Sb", "Sb", "Ga", "Ga", "Ga", "Ga", "Sb", "Sb", "Sb", "Ir", "Sb", "Al", "Ir", "Al", "Al", "Zr", "Ir", "Ir", "Ir", "Ir", "Zr", "Ir", "Zr", "Zr", "Zr", "Ir", "Ir", "Ir", "Ir", "Ir", "Ir", "Ir", "Ir", "Ir", "Ir", "Zr", "Zr", "Zr", "Zr", "Zr", "Ir", "Ir", "Ir", "Ir", "Ir", "Ir", "Ir", "Ir", "Ir", "Ir", "Ir", "Ir", "Ir", "Ir", "Ir", "Zr", "Zr", "Zr", "Zr", "Zr", "Ir", "Ir", "Ir", "Ir", "Ir", "Ir", "Ir", "Ir", "Ir", "Ir", "Ir", "Ir", "Ir", "Ir", "Ir"], "cartesian_positions_angstrom": [[2.241, 5.943, -13.807], [7.439, 4.157, -13.731], [6.521, 1.646, -13.768], [3.106, 8.614, -13.723], [5.685, 7.708, -13.635], [3.898, 2.51, -13.619], [1.311, 3.305, -13.664], [4.896, 5.124, -13.67], [8.237, 6.772, -13.632], [0.456, 0.638, -13.515], [4.846, 0.648, -11.74], [5.613, 3.263, -11.666], [3.574, 6.664, -11.599], [8.295, 2.562, -11.641], [1.326, 7.864, -11.62], [1.039, 5.355, -11.571], [3.198, 4.104, -11.53], [7.402, 0.302, -11.463], [7.376, 4.822, -11.282], [2.228, 1.719, -11.219], [6.281, 6.935, -11.076], [3.247, 8.561, -10.033], [4.403, 2.314, -9.539], [8.492, 6.63, -9.452], [0.407, 2.173, -9.277], [4.658, 6.4, -9.143], [0.004, 0.027, -7.734], [0.013, 4.412, -7.785], [4.379, 0.032, -7.653], [4.334, 4.245, -7.615], [6.537, 8.716, -6.152], [6.537, 4.358, -6.152], [2.179, 0.0, -6.152], [2.179, 4.358, -6.152], [6.537, 6.537, -4.608], [6.537, 2.179, -4.608], [2.179, 6.537, -4.608], [2.179, 2.179, -4.608], [8.716, 6.537, -3.064], [0.0, 2.179, -3.064], [4.358, 6.537, -3.064], [4.358, 2.179, -3.064], [0.0, 0.0, -1.532], [0.0, 4.358, -1.532], [4.358, 0.0, -1.532], [4.358, 4.358, -1.532], [6.537, 8.716, 0.0], [6.537, 4.358, 0.0], [2.179, 0.0, 0.0], [2.179, 4.358, 0.0], [6.537, 6.537, 1.544], [6.537, 2.179, 1.544], [2.179, 6.537, 1.544], [2.179, 2.179, 1.544], [8.716, 6.537, 3.088], [0.0, 2.179, 3.088], [4.358, 6.537, 3.088], [4.358, 2.179, 3.088], [0.0, 0.0, 4.62], [0.0, 4.358, 4.62], [4.358, 0.0, 4.62], [4.358, 4.358, 4.62], [6.537, 8.716, 6.152], [6.537, 4.358, 6.152], [2.179, 0.0, 6.152], [2.179, 4.358, 6.152], [6.459, 6.522, 7.682], [6.545, 2.206, 7.734], [2.221, 6.536, 7.682], [2.192, 2.178, 7.697], [8.692, 6.392, 9.108], [4.346, 2.322, 9.274], [0.034, 2.21, 9.295], [4.344, 6.476, 9.312], [0.102, 8.561, 10.581], [4.374, 0.066, 10.724], [0.483, 4.402, 10.905], [3.935, 4.366, 11.109], [6.405, 3.993, 12.496], [6.219, 7.544, 12.602], [2.666, 7.195, 12.677], [2.126, 4.647, 12.837], [1.693, 2.068, 12.923], [7.409, 1.444, 12.951], [0.303, 8.31, 12.981], [8.625, 5.804, 13.147], [4.357, 1.145, 13.125], [4.159, 5.594, 15.023], [5.012, 8.317, 15.013], [6.847, 4.849, 15.019], [3.256, 2.979, 15.035], [1.499, 6.49, 15.098], [0.656, 3.88, 15.2], [8.522, 1.332, 15.168], [2.375, 0.332, 15.232], [5.919, 2.272, 15.21], [7.608, 7.478, 15.262], [2.429, 4.778, 17.06], [3.316, 7.359, 17.065], [5.006, 3.938, 17.043], [4.153, 1.301, 17.084], [5.877, 6.508, 17.08], [8.508, 5.661, 17.116], [1.551, 2.163, 17.13], [6.75, 0.456, 17.101], [0.685, 8.258, 17.127], [7.62, 3.073, 17.12], [5.885, 2.179, 19.125], [2.424, 0.424, 19.125], [7.633, 7.396, 19.118], [4.158, 5.656, 19.127], [0.669, 3.918, 19.126], [8.51, 1.306, 19.109], [5.023, 8.269, 19.1], [1.548, 6.516, 19.097], [6.763, 4.791, 19.119], [3.284, 3.05, 19.106], [7.646, 3.047, 21.116], [4.153, 1.297, 21.11], [0.668, 8.273, 21.102], [5.898, 6.534, 21.11], [2.407, 4.786, 21.109], [6.766, 0.426, 21.1], [3.279, 7.399, 21.112], [8.52, 5.662, 21.11], [5.029, 3.918, 21.115], [1.537, 2.171, 21.11], [5.896, 2.173, 23.095], [2.417, 0.435, 23.1], [7.65, 7.402, 23.1], [4.142, 5.656, 23.1], [0.675, 3.92, 23.116], [8.514, 1.302, 23.106], [5.026, 8.273, 23.117], [1.535, 6.529, 23.133], [6.773, 4.792, 23.118], [3.287, 3.046, 23.118], [7.648, 3.051, 25.129], [4.155, 1.312, 25.123], [0.688, 8.25, 25.103], [5.879, 6.542, 25.094], [2.405, 4.771, 25.158], [6.749, 0.436, 25.107], [3.267, 7.403, 25.129], [8.528, 5.649, 25.177], [5.064, 3.941, 25.11], [1.513, 2.156, 25.139]]}}], "notes_on_the_results": {"notes": ["the search could add or remove atoms at the chemical potentials given, as if from a reservoir, and the interface energy includes what that gained; had the two crystals been their only source, with pure elements left over or the alloy's proportions shifted, the same cells would give 0.87 J/m², or less if those elements reacted in turn", "along (001) this ordered alloy is a stack of pure planes, and the search tried only three of each face's four endings, so which parent compound's layer meets the contact, and a surplus of up to a plane, may come from that limit or from only a slight preference"]}, "run_times": ["structure search with the learned potential PET-MAD (147 atoms): 532 s on 16 vCPUs (Intel Xeon).", "r²SCAN relaxation in our DFT code (147 atoms): 249 s on 16 vCPUs (AMD EPYC).", "r²SCAN single point in our DFT code (147 atoms): 407 s on 60 vCPUs (AMD EPYC)."]}